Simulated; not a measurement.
{"formula": "Sc3Ni7Si4", "space_group": "C2/m", "property": "electric field gradients and quadrupole couplings", "method": {"name": "r²SCAN", "program": "our DFT code", "known_error": "In our tests on 74 crystals, 83 quadrupole couplings of various elements lay typically 10% from the measured ones, and within 25% four times in five, though small ones can be far off."}, "notes": ["The gradients are for atoms at rest. Vzz is the tensor's principal value of largest size. A coupling is the size of eQVzz/h, for the isotope's tabulated quadrupole moment Q (Stone, IAEA, INDC(NDS)-0833, 2021). A site's number counts its element's sites in the structure's order.", "The gradient at Ni1, Ni2, Ni3 and Ni4 is less sure than the known error says. In our repeats of gradients over 0.3 × 10²¹ V/m² that passed our other checks, our DFT code's and VASP's sizes differed by over a quarter at 17 of 48 sites of Ni and 12 of 44 of Ir, against 4% of all others."], "caution": "Some of these results are doubtful; see the notes after them.", "structure": {"cell": {"a": 14.063, "b": 3.704, "c": 8.668, "beta": 125.26}, "sites": [["Sc", "2a", 0, 0, 0], ["Sc", "4i", 0.3248, 0, 0.3301], ["Ni", "2c", 0, 0, 0.5], ["Ni", "4i", 0.1651, 0, 0.425], ["Ni", "4i", 0.3114, 0, 0.9731], ["Ni", "4i", 0.4912, 0, 0.7137], ["Si", "4i", 0.1116, 0, 0.8274], ["Si", "4i", 0.3359, 0, 0.7296]], "relaxed_in": "r²SCAN", "starting_structure": "a calculated one from the Alexandria database"}, "values": {"sites": {"Sc1": {"Vzz_1e21_V_per_m2": -2.02, "asymmetry": 0.82, "Vzz_axis": "at 39° to its shortest bond (to Si)", "isotope": "45Sc", "quadrupole_coupling_size_MHz": 10.7, "highest_NQR_line_MHz": 2.14}, "Sc2": {"Vzz_1e21_V_per_m2": 1.5, "asymmetry": 0.06, "Vzz_axis": "towards a neighbouring Ni", "isotope": "45Sc", "quadrupole_coupling_size_MHz": 7.99, "highest_NQR_line_MHz": 1.71}, "Ni1": {"Vzz_1e21_V_per_m2": -1.55, "asymmetry": 0.88, "isotope": "61Ni", "quadrupole_coupling_size_MHz": 6.09, "highest_NQR_line_MHz": 3.42}, "Ni2": {"Vzz_1e21_V_per_m2": 1.81, "asymmetry": 0.96, "isotope": "61Ni", "quadrupole_coupling_size_MHz": 7.11, "highest_NQR_line_MHz": 4.06}, "Ni3": {"Vzz_1e21_V_per_m2": -2.89, "asymmetry": 0.29, "isotope": "61Ni", "quadrupole_coupling_size_MHz": 11.3, "highest_NQR_line_MHz": 5.74}, "Ni4": {"Vzz_1e21_V_per_m2": -2.55, "asymmetry": 0.57, "isotope": "61Ni", "quadrupole_coupling_size_MHz": 10.0, "highest_NQR_line_MHz": 5.26}, "Si1": {"Vzz_1e21_V_per_m2": 1.53, "asymmetry": 0.47}, "Si2": {"Vzz_1e21_V_per_m2": 1.17, "asymmetry": 0.59}}}, "ground_state": {"method": "r²SCAN", "program": "our DFT code", "energy_above_hull_meV_per_atom": 48, "magnetic_order": "none"}, "notes_on_the_results": {"notes": ["At Ni1, Ni2, Ni3, Ni4, Si1 and Si2, a coarser mesh of k-points may change the gradient by up to a quarter, or by 0.04 × 10²¹ V/m² where it is small.", "Where the asymmetry is near 1, Vzz's sign and axis say little."]}, "run_times": {"this_property": ["Our DFT code, r²SCAN single point with electric field gradients, 2 runs (14 atoms): 16 s (540 k-points) and 39 s (1,080 k-points) on 16 vCPUs (AMD EPYC)."]}}